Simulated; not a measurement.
{"film": "amorphous InGaZnO₄ of low density (5.53 g/cm³)", "defect": "one H in an oxygen vacancy", "method": "Plane-wave PAW DFT in VASP 6.6.1, with the potentials In_d, Ga_d_GW, Zn, O and H, at 450 eV, in a periodic amorphous cell of about 72 metal atoms, made self-consistent at the one k-point (¼, ¼, ¼). Each run begins with a rough one in PBEsol, which in a charged cell gives a BRMIX warning, as it starts from neutral atoms. Every run is a single point at a structure that r²SCAN relaxed in our DFT code, in a cell that a learned potential had quenched. A defect's structure is a minimum from a search about one site. It needn't be the lowest there, nor its charge the stable one. The cell has one defect for about 100 O, and a uniform background cancels any charge. Its O are matched to the perfect film's by the least movement, which also names any vacant site, and a distance from the defect is from the nearest of that site and its H. r²SCAN and LAK are meta-GGAs, and HSE06 is a screened hybrid. A hyperfine coupling, as ESR or ENDOR sees it, is between the cell's one unpaired electron and a nucleus, with the atoms at rest, scalar relativity and no spin–orbit coupling. It has an isotropic (Fermi contact) part and a dipolar one, and its principal values include both. The core's polarisation is included for O, and left out for the metals. The nuclear g-factors are 5.586 for ¹H, −0.758 for ¹⁷O, 1.231 for ¹¹⁵In, 1.344 for ⁶⁹Ga and 0.350 for ⁶⁷Zn, from PySCF's table. An atom's spin is that within its own sphere, so the atoms' spins add up to less than one, and H's small sphere holds only about 37% of a neutral H atom's. The spread is the share of the atoms over which the spin lies, by the participation ratio of their spins' sizes. The pattern's standard deviation is that in field of all the ESR lines together, resolved splittings included, from the couplings of all the cell's In, Ga and H, taken as those isotopes, over all directions, at a g of 2 and in a much greater field. It isn't one line's width, and where one nucleus gives most of it, ESR may see separate lines. In, Ga and Zn count as bonded to O within 2.65, 2.35 and 2.5 Å, and to H within 2.45, 2.2 and 2.25, and H to O within 1.3.", "film's_making": "The film is modelled by 8 cubic, periodic and stoichiometric cells of 168 atoms, with no surface and no hydrogen of their own. A learned potential cooled each from a melt, at 10 K/ps from 1,900 to 700 K, in a swollen box that it then released, which left it less dense, with wider voids. r²SCAN relaxed the cells to zero pressure, though a cube keeps a shear stress of about 1 GPa, and aged them: it put a vacancy (neutral, and +2) or a proton at each O, or a hydride beside each metal atom, relaxed, undid that and relaxed again, and kept any form that was over 0.04 eV lower with no O–O or metal–metal bond. A wider search can still find lower ones. A sputtered or ALD film isn't made so, and its structure may differ.", "known_errors": "Such a form is almost never the stable one, and many sites have none. Of about 2,100, 99% lay over the mean of the two neighbouring charges in HSE06, and a neutral H atom by 1.7 to 3.2 eV. In eight small radicals in r²SCAN, each element's largest principal values were on average within 3% of those of PySCF with all electrons. In another, whose spin lies in a p orbital of O, r²SCAN's isotropic part there was 50% too large, and HSE06's 4%. At a Zn with spin in its d shell, the core's term that is left out can exceed the isotropic coupling. In six defects' cells in r²SCAN, four k-points moved the largest isotropic coupling by at most 3%, though in three the gap closed, so a larger cell, which wasn't tried, might not hold the electron so. LAK's and HSE06's values are at r²SCAN's structure, and would differ at their own. No second code has repeated a film.", "lab_check": "Against the largest principal values at ten nuclei, of interstitial Zn in ZnSe, H in CaF₂, muonium in MgO and the radicals ZnH, GaO and InO, HSE06's median miss was 5%, with eight within 30%, which passes our bars of 15% and three quarters. r²SCAN's was 5%, and LAK's 6%. But the only Ga and In among them, in GaO and InO, were 46 and 68% too small in HSE06, 30 and 44% in r²SCAN, and 10 and 12% in LAK. We found no measured coupling of a vacancy, or in a film.", "series": "Hyperfine couplings: single H atoms in oxygen vacancies in amorphous InGaZnO₄ of low density (5.53 g/cm³)", "cell": {"name": "cell 7, site 147", "atoms_with_no_defect": "In24 Ga24 Zn24 O96", "side_Å": 13.14, "film's_density_g/cm³": 5.53}, "charge": "0", "hydrogen_is": "H on metal", "metals_about_the_vacant_site_in_the_perfect_film": "GaZn2", "atoms_within_4_Å_of_the_defect_or_described_below,_by_their_numbers_in_this_cell,_xyz_in_Å": "the vacant site: 1.01 -0.56 1.95; H 167: 0.00 0.00 0.00; Zn 68: -0.20 -1.45 0.60; Ga 24: -0.18 0.00 2.90; Zn 51: -0.04 0.16 -1.87; O 121: 0.98 1.19 3.67; O 142: -1.16 1.74 -1.31; O 89: 1.81 -0.36 -1.85; O 94: 2.92 1.20 1.42; Zn 64: 3.65 -0.29 2.13; O 123: 0.22 -2.76 -0.78; O 125: -1.65 1.07 2.19; Ga 39: 1.84 2.26 2.44; O 114: 1.35 -2.42 4.39; O 100: -1.00 -0.85 4.29; O 72: -2.00 -2.02 1.33; O 79: 0.52 2.82 1.34; O 112: 0.70 -3.83 1.97; O 85: -1.14 -1.21 -2.86; O 159: 4.03 -2.00 1.37; In 10: 0.00 3.41 -0.61; Zn 50: -3.09 1.43 -1.06; O 75: -3.55 -0.30 -0.31; O 118: 4.08 -0.96 3.91; Ga 34: -1.19 2.88 2.04; Ga 27: 2.75 -1.52 5.11; In 1: -3.30 -0.19 1.80; Ga 44: 1.78 -3.97 3.42; Zn 49: 3.15 2.22 -0.21; In 19: 1.92 -2.35 -2.41; O 127: 1.89 3.12 -1.44; Zn 65: -3.15 -2.35 -0.21; O 161: 0.48 1.54 -3.60; Ga 30: -2.64 -0.44 4.98", "about_this_form": ["This form is a minimum in r²SCAN, but not in HSE06. Relaxing it in HSE06 in our DFT code led to another structure, with a move of 0.6 Å and a formation energy about 0.1 eV lower. All values here, HSE06's included, are at r²SCAN's structure.", "In r²SCAN this form's highest filled level lies over the conduction edge or within 0.3 eV of it, so in a larger cell the band may take its electrons."], "electrons": "one more than O²⁻, OH⁻, H⁻ and H₂ need", "energy_over_the_mean_of_the_two_neighbouring_charges'_forms_in_HSE06_in_dft,_which_is_positive_if_this_form_is_never_the_stable_one_eV": 1.21, "spin's_spread": {"r²SCAN": 0.037, "LAK": 0.036, "HSE06": 0.031}, "atom_with_the_most_spin_in_its_sphere": {"r²SCAN": "Ga 24", "LAK": "Ga 24", "HSE06": "Ga 24"}, "nuclei,_which_are_any_H_and_the_atoms_with_the_most_spin_or_contact_density": [{"nucleus": "¹H of atom 167", "neighbours_(and_how_many_O_each_metal_has)": "Zn at 1.58 Å (2 O), Zn at 1.88 Å (4 O); nearest O at 2.47 and 2.62 Å", "spin_in_s,_p_and_d": {"r²SCAN": "0.056 0.001 0.000", "LAK": "0.054 0.000 0.000", "HSE06": "0.052 0.000 0.000"}, "isotropic_coupling_MHz": {"r²SCAN": 220, "LAK": 210, "HSE06": 199}, "principal_values_MHz": {"r²SCAN": [216, 219, 225], "LAK": [206, 209, 216], "HSE06": [195, 197, 205]}}, {"nucleus": "⁶⁹Ga of atom 24", "neighbours": "O at 1.82, 1.84 and 1.96 Å; nearest metal Zn at 2.72 Å", "from_the_defect_Å": 1.62, "in_the_perfect_film": "O at 1.80, 1.82, 1.84 and 1.93 Å; nearest metal Ga at 2.98 Å", "moved_from_there_Å": 0.34, "spin_in_s,_p_and_d": {"r²SCAN": "0.122 0.107 0.003", "LAK": "0.130 0.111 0.002", "HSE06": "0.131 0.114 0.006"}, "isotropic_coupling_MHz": {"r²SCAN": 2378, "LAK": 2540, "HSE06": 2512}, "principal_values_MHz": {"r²SCAN": [2312, 2313, 2511], "LAK": [2466, 2467, 2685], "HSE06": [2439, 2440, 2655]}}, {"nucleus": "⁶⁷Zn of atom 68", "neighbours": "O at 1.94 and 2.02 Å; H at 1.58 Å; nearest metal Ga at 2.72 Å", "from_the_defect_Å": 1.58, "in_the_perfect_film": "O at 1.87, 1.92, 2.09 and 2.15 Å; nearest metal In at 3.03 Å", "moved_from_there_Å": 0.7, "spin_in_s,_p_and_d": {"r²SCAN": "-0.003 0.040 0.026", "LAK": "-0.006 0.039 0.026", "HSE06": "-0.001 0.044 0.022"}, "isotropic_coupling_MHz": {"r²SCAN": -18.6, "LAK": -28.6, "HSE06": -11.8}, "principal_values_MHz": {"r²SCAN": [-1.0, -24.1, -30.6], "LAK": [-10.4, -34.9, -40.6], "HSE06": [6.4, -18.1, -23.6]}}, {"nucleus": "¹⁷O of atom 121", "neighbours_(and_how_many_O_each_metal_has)": "Ga at 1.84 Å (3 O), Ga at 1.84 Å (4 O), Zn at 2.04 Å (5 O)", "from_the_defect_Å": 2.45, "in_the_perfect_film": "Ga at 1.84 Å (4 O), Ga at 1.84 Å (4 O), Zn at 2.02 Å (5 O)", "moved_from_there_Å": 0.54, "spin_in_s,_p_and_d": {"r²SCAN": "0.004 0.043 0.000", "LAK": "0.005 0.047 0.000", "HSE06": "0.005 0.043 0.000"}, "isotropic_coupling_MHz": {"r²SCAN": -40.3, "LAK": -41.1, "HSE06": -38.9}, "principal_values_MHz": {"r²SCAN": [-31.2, -31.6, -58.2], "LAK": [-32.0, -32.2, -59.2], "HSE06": [-29.5, -30.1, -57.2]}}, {"nucleus": "¹⁷O of atom 100", "neighbours_(and_how_many_O_each_metal_has)": "Ga at 1.82 Å (4 O), Ga at 1.82 Å (3 O), In at 2.16 Å (6 O)", "from_the_defect_Å": 3.1, "in_the_perfect_film": "Ga at 1.80 Å (4 O), Ga at 1.83 Å (4 O), In at 2.17 Å (6 O)", "moved_from_there_Å": 0.04, "spin_in_s,_p_and_d": {"r²SCAN": "0.006 0.035 0.000", "LAK": "0.006 0.038 0.000", "HSE06": "0.006 0.035 0.000"}, "isotropic_coupling_MHz": {"r²SCAN": -50.8, "LAK": -51.2, "HSE06": -50.8}, "principal_values_MHz": {"r²SCAN": [-43.5, -43.6, -65.2], "LAK": [-43.8, -43.9, -66.0], "HSE06": [-43.3, -43.5, -65.7]}}, {"nucleus": "⁶⁷Zn of atom 51", "neighbours": "O at 1.93, 2.02, 2.02 and 2.27 Å; H at 1.88 Å; nearest metal Zn at 2.96 Å", "from_the_defect_Å": 1.88, "in_the_perfect_film": "O at 1.90, 1.97, 2.00 and 2.10 Å; nearest metal In at 2.99 Å", "moved_from_there_Å": 0.23, "spin_in_s,_p_and_d": {"r²SCAN": "0.004 0.009 0.013", "LAK": "0.004 0.009 0.012", "HSE06": "0.004 0.010 0.009"}, "isotropic_coupling_MHz": {"r²SCAN": 15.8, "LAK": 15.1, "HSE06": 17.9}, "principal_values_MHz": {"r²SCAN": [11.2, 14.4, 21.7], "LAK": [10.6, 13.6, 21.1], "HSE06": [14.2, 16.2, 23.3]}}, {"nucleus": "⁶⁹Ga of atom 30", "neighbours": "O at 1.82, 1.84, 1.85 and 1.85 Å; nearest metal In at 3.03 Å", "from_the_defect_Å": 4.74, "in_the_perfect_film": "O at 1.82, 1.83, 1.84 and 1.85 Å; nearest metal In at 3.03 Å", "moved_from_there_Å": 0.08, "spin_in_s,_p_and_d": {"r²SCAN": "0.003 0.002 0.001", "LAK": "0.003 0.002 0.001", "HSE06": "0.002 0.002 0.001"}, "isotropic_coupling_MHz": {"r²SCAN": 57.6, "LAK": 50.1, "HSE06": 45.5}, "principal_values_MHz": {"r²SCAN": [55.8, 55.9, 61.2], "LAK": [48.1, 48.2, 54.1], "HSE06": [43.6, 43.7, 49.2]}}], "ESR_pattern's_standard_deviation_mT": {"whole": {"r²SCAN": 95.5, "LAK": 101.7, "HSE06": 100.6}, "without_the_nucleus_that_adds_most": {"r²SCAN": 9.4, "LAK": 6.9, "HSE06": 6.5}}, "run_times": ["r²SCAN single point with spin, and hyperfine couplings, in VASP (168 atoms): 2,277 s on 16 vCPUs (AMD EPYC).", "LAK single point with spin, and hyperfine couplings, in VASP (168 atoms): 2,271 s on 16 vCPUs (AMD EPYC).", "HSE06 single point with spin, and hyperfine couplings, in VASP (168 atoms): 4,141 s on 32 vCPUs (AMD EPYC)."]}